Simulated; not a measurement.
{"formula": "LaFeO3", "space_group": "Pnma", "property": "the gap and the moments in a hybrid functional", "method": {"name": "a hybrid functional, starting from the crystal as relaxed in r²SCAN+U (U = 2.5 eV on Fe)", "program": "dft", "settings": {"hybrid": "B3LYP"}, "run_in": "B3LYP", "as_run": ["The DFT code calculated the crystal as relaxed in r²SCAN+U, with no atom moved and in its magnetic order, in B3LYP, which has 20% exact exchange at every range, with parameters fitted to molecules."], "in_general": "Bands and any moments are made self-consistent in the hybrid from the ground state's magnetic order, with atoms held and without spin–orbit coupling. The less a crystal screens, the more exact exchange it needs. In our tests against 125 nonmagnetic solids' measured gaps, HSE06 was mostly nearer where PBE0 gave under 5 eV, which averaged 0.5 too wide. PBE0 was nearer above. Beyond 6.5 eV both fell short. The DFT code gives the levels and the moments, and our own scripts find the band edges among them."}, "notes": ["The DFT code calculated the crystal as relaxed in r²SCAN+U, with no atom moved and in its magnetic order, in B3LYP, which has 20% exact exchange at every range, with parameters fitted to molecules."], "structure": {"cell": {"a": 5.588, "b": 7.869, "c": 5.557}, "sites": [["La", "4c", 0.0328, 0.25, 0.4928], ["Fe", "4a", 0, 0, 0], ["O", "4c", 0.4838, 0.25, 0.5769], ["O", "8d", 0.2154, 0.541, 0.716]], "relaxed_in": "r²SCAN+U (U = 2.5 eV on Fe)", "starting_structure": "a measured one from the Crystallography Open Database"}, "values": {"band_gap_by_B3LYP_in_eV": 3.57}, "notes_on_the_results": {"notes": ["Band gap (B3LYP): 3.57 eV, direct, at the zone-boundary point k = (0, 0.5, 0.5). The conduction bands are as low at Γ, to within 0.01 eV. r²SCAN+U's own gap is 2.69 eV, and direct. Here k is in the reciprocal axes of the conventional cell.", "Moments in B3LYP: Fe 3.90 (3.93 before) μB, with a net moment of 0.00 μB per formula unit."]}, "run_times": {"this_calculation": ["B3LYP single point with band energies (20 atoms, 36 k-points, bands at 8 k-points, spin-polarised): 82 s on 16 vCPUs (Intel Xeon)."]}}